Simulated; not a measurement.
{"film": "amorphous SiOCN with 11% H", "gas": "HCl", "method": "Plane-wave PAW DFT in VASP 6.6.1, at Γ, in fixed periodic cells with one neutral molecule or atom of the gas. The learned potential PET-MAD-S 1.6, with D3, proposed the sites and paths, and chose the optimiser's steps. Any structure here was then relaxed on r²SCAN+rVV10's own forces, with a cutoff of 400 eV and VASP's standard PAW datasets for most non-metals. Those settings also gave the vibrations, and leave multiple bonds such as N₂'s about 1% too long. Energies are single points at those structures, with more accurate datasets and a cutoff of 600 eV, in r²SCAN+rVV10, rev-vdW-DF2, PBE0-D3(BJ) and r²SCAN. The last lacks long-range dispersion, and any of them may prefer another site or path than the first's. Spin is assumed to be absent. Energies have no zero-point or thermal term, unless they say so.", "cells": "The film is modelled by 5 periodic cells, with no surface, which were chosen from 12 for a low energy and a wide gap. Each was built from chosen groups, with no dangling bond, by Wooten, Winer and Weaire's bond switching on our own rough springs, at a chosen 2.25 g/cm³, so its chemistry is assumed, and a deposited film has more defects. The learned potential PET-MAD-S 1.6 then relaxed each, with or without a brief anneal, and kept whichever of 40 or more local disturbances lowered it, and r²SCAN+rVV10 relaxed it to zero stress. This case tried 5 of them, with their atoms relaxed again in VASP.", "check_against_measurements": "This case has no verdict of its own. r²SCAN+rVV10's medians, with zero-point energy, were compared with measurements by marks that were set beforehand. Plain, melt-quenched amorphous SiO₂ passes, against silica glass. For He, Ne, H₂, O₂, Ar and N₂ the barriers to diffusion are off by 0.11 eV (14%) on average, and the permeabilities, at 200 to 1,000 °C, by a factor of 5. With Kr too, the permeabilities' activation energies are off by 0.16 eV (19%). Ar's barriers are too high, and O₂'s and N₂'s too low. SiO₂ of ordinary density that was built by bond switching is too open: its permeabilities are about 30 times too high, and their activation energies just miss their mark of 25%. A looser set of four barriers to diffusion, whose real films may differ from these cells, is off by 44%, and misses its mark of 35%. He's in amorphous ZrSiO₄ is within 1%, and water's is too low by under 10% in SiO₂ and by about a quarter in porous SiCOH, but H₂'s in hydrogenated carbon is six times too high. Against membranes that probably have pores or defects, with no mark, the activation energies of He and H₂ in SiC:H are six to eight times too high, and in the most methylated SiCOH, He's is about 20% too high and CO₂'s a third of the measured one. So a deposited film may pass a gas far more easily than these cells do.", "known_errors": "These are of the barrier to permeation in r²SCAN+rVV10, with percentages of the values' mean size. A case's cells scatter by 0.42 eV (37%) on average, as a standard deviation, so a median of five is itself rough. In cells of 22 films, nearly all of light elements, eight k-points or single points in a second code (our DFT code) each moved it by under 0.01 eV (under 1%) on average. Relaxing at the final settings moved it by 0.02 eV (1%), mostly through one cell that fell by a fifth. In the learned potential, eight copies of the cell with one molecule lowered it by 0.04 eV (3%) on average, and by up to 0.12 eV, in the 20 that converged. A harder search from another seed gave the same value, to 0.03 eV, in 24 of 28 cells, a lower one in two, a higher one in one, and no path in one. ", "film_alone": {"atoms_in_a_cell": {"Si": 40, "O": 40, "N": 18, "C": 10, "H": 14}, "density_g_per_cm3": 2.34, "median_gap_at_Γ_eV": {"r²SCAN+rVV10": 4.68, "rev-vdW-DF2": 4.05, "PBE0-D3(BJ)": 6.46, "r²SCAN": 4.78}}, "definitions": "A cell's path is the lowest that was found on which the gas can go on without end, in any one direction, through the periodic film. A window is a narrow place between two voids, and a top is a maximum of the energy along a path. The barrier to permeation is the highest top's energy minus the free gas's, and is negative where the whole path lies below that. The barrier to diffusion is that top's energy minus the cell's lowest site's, for a gas that has come to equilibrium among the sites. The gas has to stay whole, with no new covalent bond, though it may bind to a metal's ion, and H₂O, NH₃, HF and H₂ to any cation. Nothing here includes pinholes, cracks, grain boundaries, pores wider than a cell or transport after a reaction, any of which can carry far more in a real film. The potential searched the windows, dropping any hop in which the gas reacts, and it alone shows that a path joins up. DFT converged those of its tops that could be the highest, and their rivals, and then relaxed to both sides of the highest. A ring is a loop of the film's bonds at that top. The gas is followed in straight lines from the top to the minima on both sides, and may cross the smallest ring well before or after the top, which counts only if that ring is still whole. A larger ring is also named if one was found around the gas at the top. A top's lowest vibration is taken for the one along the path, and is left out. The gas's vibrations are harmonic, with the film held. One whose force constant is negative or under 0.05 eV/Å² is listed as soft, and is raised to that wherever it's used. The film's strain energy is that of its atoms as they stand, with the gas taken away, minus the relaxed film's. Two of the film's atoms count as bonded up to 0.33 Å beyond their covalent radii's sum, but not a metal to a metal, Si or Ge, nor two cations that only share an edge. A bond is listed as broken or made only if their distance also changes by more than 0.5 Å.", "cells_with_a_value": 5, "doubts": ["Some of these results are doubtful; see the notes after them."], "median_barrier_to_permeation_eV": {"r²SCAN+rVV10": 1.06, "rev-vdW-DF2": 1.15, "PBE0-D3(BJ)": 0.96, "r²SCAN": 1.37}, "methods_with_dispersion_agree_on_that": {"on_the_sign": true, "spread_eV": 0.19, "as_a_percent_of_r²SCAN+rVV10's": 18}, "median_barrier_to_diffusion_eV": {"r²SCAN+rVV10": 1.62, "rev-vdW-DF2": 1.71, "PBE0-D3(BJ)": 1.53, "r²SCAN": 1.67}, "r²SCAN+rVV10's_medians_with_the_gas's_zero-point_energy_eV": {"permeation": 1.14, "diffusion": 1.65}, "rough_permeability": {"about": "By transition-state theory at each cell's highest top alone: (kT/h) × (q_top/q_gas) × exp(−E/kT) × L²/(3V) ÷ RT. E is the barrier to permeation with no zero-point energy, L the path's repeat and V the cell's volume. q_top is the partition function of the gas's vibrations there, less the lowest, and q_gas the free ideal gas's in a unit volume, both from the bottoms of their wells. Every method takes r²SCAN+rVV10's vibrations. For a dilute gas, the flux through a film is this times the difference in pressure, divided by the thickness. It leaves out other paths and tops, tunnelling, the film's own motion and any change in the film on heating. It's therefore uncertain by a power of ten at best, and by many where the barrier is high, the film is cold or the cells differ. At 25 °C the median cell's lowest site would be half full at about 1e3 Pa, above which the gas isn't dilute and this may not hold.", "median_log10_of_mol_per_m_s_Pa": {"25 °C": {"r²SCAN+rVV10": -34.4, "rev-vdW-DF2": -35.9, "PBE0-D3(BJ)": -32.7, "r²SCAN": -39.5}, "200 °C": {"r²SCAN+rVV10": -27.4, "rev-vdW-DF2": -28.3, "PBE0-D3(BJ)": -26.3, "r²SCAN": -30.6}, "400 °C": {"r²SCAN+rVV10": -23.8, "rev-vdW-DF2": -24.4, "PBE0-D3(BJ)": -23.0, "r²SCAN": -26.0}}, "r²SCAN+rVV10's_in_each_cell": {"25 °C": [-24.1, -35.1, -34.4, -18.6, -61.3], "200 °C": [-20.9, -27.9, -27.4, -17.2, -44.5], "400 °C": [-19.1, -24.2, -23.8, -16.5, -35.9]}}, "by_cell": {"cell 1": {"search": "The potential tried 71 windows and relaxed 21 hops among 37 sites, in 16,605 force calls. The path repeats after 11.7 Å. DFT was run at 1 of its 6 tops, and at 2 of rival paths.", "highest_top": {"energy_above_the_free_gas_eV": {"r²SCAN+rVV10": 0.46, "rev-vdW-DF2": 0.55, "PBE0-D3(BJ)": 0.45, "r²SCAN": 0.74}, "r²SCAN+rVV10": {"it_is": "a converged saddle", "zero-point_energy_above_the_free_gas's_eV": 0.07, "gas's_wavenumbers_per_cm": [170, 200, 250, 610, 2890], "gas's_bonds_Å": [1.281], "nearest_contacts_Å": "H···H 2.09, H···O 2.17, H···O 2.30, Cl···O 2.54, H···Si 2.61, H···H 2.79", "gas's_Bader_charge": -0.01, "from_its_centre_to_the_untouched_film's_nearest_atom_Å": 2.19, "film's_largest_move_Å": "H 0.33", "film's_strain_energy_eV": 0.22, "film's_bonds_changed": "none", "gas's_atoms_from_its_centre_Å": "Cl 0.01 -0.02 0.03; H -0.42 0.64 -0.98", "film's_atoms_within_4_Å_of_that_centre": "H -1.75 -0.89 -1.47; O 0.68 -1.10 2.23; H -0.46 -1.92 -2.06; O 1.25 2.17 -1.42; C -1.53 -1.91 -1.81; O -1.31 2.62 -0.99; O -0.66 -2.96 0.90; Si 0.22 3.15 -0.61; N 0.71 2.97 1.02; Si -1.80 -2.95 -0.26; Si -0.02 -2.59 2.35; Si 1.92 -0.44 3.02; H -1.46 1.89 2.80; H 0.81 0.16 -3.61; Si 2.22 2.57 1.78; O -3.06 -2.24 0.58; N 2.68 1.05 2.55; H 0.15 3.52 1.67"}}, "barrier_to_diffusion_eV": {"r²SCAN+rVV10": 0.97, "rev-vdW-DF2": 1.03, "PBE0-D3(BJ)": 0.96, "r²SCAN": 0.98}, "the_step_across_that_top_in_r²SCAN+rVV10": {"gas's_move_Å": 4.9, "film's_largest_move_Å": 0.1, "smallest_ring_found_that_the_gas_passes_through": "Si₈CN₂O₅", "top_above_the_minima_on_its_two_sides,_at_the_relaxations'_settings_eV": [0.96, 0.85]}}, "cell 2": {"search": "The potential tried 71 windows and relaxed 18 hops among 35 sites, in 18,572 force calls. The path repeats after 16.4 Å. DFT was run at 1 of its 7 tops, and at 1 of rival paths.", "highest_top": {"energy_above_the_free_gas_eV": {"r²SCAN+rVV10": 1.12, "rev-vdW-DF2": 1.3, "PBE0-D3(BJ)": 1.1, "r²SCAN": 1.42}, "r²SCAN+rVV10": {"it_is": "a converged saddle", "zero-point_energy_above_the_free_gas's_eV": 0.06, "gas's_wavenumbers_per_cm": [190, 320, 570, 850, 2010], "gas's_bonds_Å": [1.346], "nearest_contacts_Å": "H···O 1.34, Cl···H 2.44, H···H 2.45, Cl···H 2.47, H···Si 2.47, Cl···H 2.54", "gas's_Bader_charge": -0.06, "from_its_centre_to_the_untouched_film's_nearest_atom_Å": 2.26, "film's_largest_move_Å": "O 0.31", "film's_strain_energy_eV": 0.61, "film's_bonds_changed": "none", "gas's_atoms_from_its_centre_Å": "Cl -0.01 -0.02 0.03; H 0.29 0.82 -0.98", "film's_atoms_within_4_Å_of_that_centre": "H -2.14 1.04 0.57; H 1.37 -1.12 1.75; H 2.35 0.05 0.97; O 0.68 1.12 -2.22; O -0.94 -1.96 1.49; Si -1.72 -0.70 2.19; H -2.03 1.26 -1.61; C -2.78 0.28 1.02; C 2.42 -0.86 1.58; H -3.01 -0.43 0.20; O -0.57 0.08 3.06; O 2.91 0.07 -1.33; O 1.97 -2.52 -0.85; Si 1.96 0.18 -2.68; H 2.08 2.61 -0.32; C -1.95 2.21 -2.14; Si -0.43 1.88 -3.19; Si 3.01 -2.17 0.41; H 0.92 3.34 -1.42; H -1.80 3.01 -1.40; Si 1.34 -2.92 -2.30"}}, "barrier_to_diffusion_eV": {"r²SCAN+rVV10": 1.68, "rev-vdW-DF2": 1.84, "PBE0-D3(BJ)": 1.67, "r²SCAN": 1.72}, "the_step_across_that_top_in_r²SCAN+rVV10": {"gas's_move_Å": 6.5, "film's_largest_move_Å": 0.6, "smallest_ring_found_that_the_gas_passes_through": "Si₉C₂N₃O₄", "larger_ring_found_around_the_gas_at_the_top": "Si₁₀C₃N₂O₅", "top_above_the_minima_on_its_two_sides,_at_the_relaxations'_settings_eV": [1.56, 1.24]}}, "cell 3": {"search": "The potential tried 72 windows and relaxed 13 hops among 23 sites, in 16,254 force calls. The path repeats after 11.6 Å. DFT was run at 1 of its 6 tops, and at 3 of rival paths.", "highest_top": {"energy_above_the_free_gas_eV": {"r²SCAN+rVV10": 1.06, "rev-vdW-DF2": 1.15, "PBE0-D3(BJ)": 0.96, "r²SCAN": 1.37}, "r²SCAN+rVV10": {"it_is": "a converged saddle", "zero-point_energy_above_the_free_gas's_eV": 0.07, "gas's_wavenumbers_per_cm": [170, 230, 380, 540, 2830], "gas's_bonds_Å": [1.286], "nearest_contacts_Å": "H···H 1.91, H···H 2.38, H···N 2.40, H···O 2.51, H···C 2.53, Cl···Si 2.63", "gas's_Bader_charge": 0.02, "from_its_centre_to_the_untouched_film's_nearest_atom_Å": 1.8, "film's_largest_move_Å": "H 1.46", "film's_strain_energy_eV": 0.72, "film's_bonds_changed": "none", "gas's_atoms_from_its_centre_Å": "Cl 0.02 0.02 0.02; H -0.53 -0.85 -0.75", "film's_atoms_within_4_Å_of_that_centre": "H 0.72 -1.32 -2.12; Si -2.04 0.09 1.65; H 0.43 0.36 -2.57; O -0.82 0.92 2.36; N -2.68 -0.72 0.29; C 1.18 -0.45 -2.57; H 0.48 -1.11 2.76; N 3.03 0.11 0.15; Si 2.59 0.22 -1.60; H -3.04 -0.09 -0.43; Si 2.62 -1.09 1.37; O 2.15 1.79 -1.74; O 2.21 -2.44 0.46; C 1.51 -0.80 2.97; O -2.87 1.47 1.42; O -2.09 -2.74 -1.29; O -2.32 -1.03 2.83; Si -3.05 -2.32 -0.05; H -0.32 3.98 -0.27"}}, "barrier_to_diffusion_eV": {"r²SCAN+rVV10": 1.62, "rev-vdW-DF2": 1.71, "PBE0-D3(BJ)": 1.53, "r²SCAN": 1.67}, "the_step_across_that_top_in_r²SCAN+rVV10": {"gas's_move_Å": 4.5, "film's_largest_move_Å": 1.6, "smallest_ring_found_that_the_gas_passes_through": "Si₈C₂NO₅", "larger_ring_found_around_the_gas_at_the_top": "Si₉C₂N₄O₃", "top_above_the_minima_on_its_two_sides,_at_the_relaxations'_settings_eV": [1.37, 0.23]}}, "cell 4": {"search": "The potential tried 72 windows and relaxed 58 hops among 35 sites, in 28,543 force calls. The path repeats after 11.5 Å. DFT was run at 3 of its 5 tops, and at 3 of rival paths.", "highest_top": {"energy_above_the_free_gas_eV": {"r²SCAN+rVV10": 0.17, "rev-vdW-DF2": 0.3, "PBE0-D3(BJ)": 0.11, "r²SCAN": 0.47}, "r²SCAN+rVV10": {"it_is": "a converged saddle", "zero-point_energy_above_the_free_gas's_eV": 0.05, "gas's_wavenumbers_per_cm": [110, 140, 240, 440, 2860], "gas's_bonds_Å": [1.283], "nearest_contacts_Å": "H···O 2.07, H···O 2.20, Cl···H 2.23, H···N 2.51, Cl···H 2.52, H···O 2.67", "gas's_Bader_charge": 0.0, "from_its_centre_to_the_untouched_film's_nearest_atom_Å": 1.96, "film's_largest_move_Å": "H 0.31", "film's_strain_energy_eV": 0.13, "film's_bonds_changed": "none", "gas's_atoms_from_its_centre_Å": "Cl -0.03 -0.01 0.00; H 1.21 0.29 0.10", "film's_atoms_within_4_Å_of_that_centre": "H -1.76 1.40 -0.05; H 0.39 -2.29 0.98; N -2.60 0.88 -0.31; O 1.70 -1.23 -2.03; O 2.81 -1.21 0.26; O 2.40 1.90 -0.43; N 1.91 0.03 2.49; O -0.35 0.31 -3.18; Si 0.66 -1.09 2.96; N 0.67 -2.51 1.94; O -0.72 -0.23 3.19; O -2.62 -0.95 1.93; Si 1.17 -0.30 -3.26; Si -3.38 0.21 1.07; Si 3.17 -1.42 -1.30; Si 3.28 -0.52 1.64; Si 3.19 1.45 -1.81; N 2.18 1.10 -3.13"}}, "barrier_to_diffusion_eV": {"r²SCAN+rVV10": 0.76, "rev-vdW-DF2": 0.88, "PBE0-D3(BJ)": 0.72, "r²SCAN": 0.84}, "the_step_across_that_top_in_r²SCAN+rVV10": {"gas's_move_Å": 0.8, "film's_largest_move_Å": 0.4, "top_above_the_minima_on_its_two_sides,_at_the_relaxations'_settings_eV": [0.08, 0.06]}}, "cell 5": {"search": "The potential tried 71 windows and relaxed 15 hops among 32 sites, in 16,464 force calls. The path repeats after 11.4 Å. DFT was run at 1 of its 3 tops, and at 1 of rival paths.", "highest_top": {"energy_above_the_free_gas_eV": {"r²SCAN+rVV10": 2.63, "rev-vdW-DF2": 2.69, "PBE0-D3(BJ)": 2.61, "r²SCAN": 2.96}, "r²SCAN+rVV10": {"it_is": "a converged saddle", "zero-point_energy_above_the_free_gas's_eV": 0.08, "gas's_wavenumbers_per_cm": [210, 310, 520, 680, 2590], "gas's_bonds_Å": [1.305], "nearest_contacts_Å": "H···O 1.84, H···O 1.99, Cl···O 2.50, Cl···Si 2.56, H···Si 2.61, Cl···O 2.63", "gas's_Bader_charge": 0.0, "from_its_centre_to_the_untouched_film's_nearest_atom_Å": 1.75, "film's_largest_move_Å": "H 1.53", "film's_strain_energy_eV": 1.86, "film's_bonds_changed": "none", "gas's_atoms_from_its_centre_Å": "Cl -0.03 0.01 -0.01; H 1.17 -0.31 0.37", "film's_atoms_within_4_Å_of_that_centre": "O -1.78 1.51 -0.99; Si -0.36 2.39 -0.89; O 1.23 2.29 -0.39; O 1.38 -2.24 -0.02; O -1.20 -2.11 1.07; O 2.96 0.17 0.32; Si 0.09 -2.98 0.69; Si 2.70 1.72 -0.25; Si -2.56 -1.33 1.47; N -3.28 -0.37 0.24; Si -3.06 1.31 0.01; O -0.85 3.34 0.34; O -2.31 -0.40 2.78; O -0.02 2.46 2.79; Si -1.32 3.03 1.86; N -0.28 2.90 -2.55; H -0.84 2.27 -3.12"}}, "barrier_to_diffusion_eV": {"r²SCAN+rVV10": 3.21, "rev-vdW-DF2": 3.27, "PBE0-D3(BJ)": 3.19, "r²SCAN": 3.29}, "the_step_across_that_top_in_r²SCAN+rVV10": {"gas's_move_Å": 7.0, "film's_largest_move_Å": 0.3, "smallest_ring_found_that_the_gas_passes_through": "Si₇N₂O₅", "top_above_the_minima_on_its_two_sides,_at_the_relaxations'_settings_eV": [3.15, 3.09]}}}, "notes_on_the_results": {"doubts": ["The gas broke up or bonded to the film in 124 of the learned potential's 862 relaxations to a site. Those runs are left out. Many starts force it into tight places, so that share isn't a likelihood. Such a reaction could hold it more tightly, or carry it through in another form. A path also has to go round any hop in which it reacts, which can make the barrier far higher."]}, "run_times": ["r²SCAN+rVV10 relaxation and vibrations of the free gas, in VASP (2 atoms): 303 s on 16 vCPUs (Intel Xeon).", "single points in r²SCAN+rVV10, then rev-vdW-DF2, then r²SCAN, then PBE0-D3(BJ), in VASP, 16 runs (2 to 124 atoms): 176 to 1,680 s each on 16 vCPUs (AMD EPYC, Intel Xeon).", "r²SCAN+rVV10 relaxation of the film alone, in VASP, 7 runs (122 atoms): 182 to 1,215 s each on 16 vCPUs (AMD EPYC, Intel Xeon).", "the search for sites and paths with the learned potential PET-MAD-S 1.6, 5 runs (124 atoms): 2,798 to 6,080 s each on 16 vCPUs (AMD EPYC).", "r²SCAN+rVV10 relaxation of the gas at a site, in VASP, 19 runs (124 atoms): 164 to 532 s each on 16 vCPUs (AMD EPYC, Intel Xeon).", "r²SCAN+rVV10 search for the saddle at a top, in VASP, 17 runs (124 atoms): 290 to 2,017 s each on 16 vCPUs (AMD EPYC, Intel Xeon).", "r²SCAN+rVV10 relaxations from both sides of the highest top, in VASP, 5 runs (124 atoms): 805 to 1,841 s each on 16 vCPUs (AMD EPYC, Intel Xeon).", "single points in r²SCAN+rVV10, in VASP, 10 runs (122 atoms): 225 to 408 s each on 16 vCPUs (AMD EPYC, Intel Xeon).", "r²SCAN+rVV10 vibrations of the gas in the held film, in VASP, 10 runs (124 atoms): 553 to 1,118 s each on 16 vCPUs (AMD EPYC, Intel Xeon)."]}